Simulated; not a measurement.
{"material": "La on F-terminated diamond(001)", "family": "contacts to diamond", "design": {"semiconductor": "diamond", "face": "(001)", "contact": "La", "termination": "F"}, "name": "La on F-terminated diamond(001)", "semiconductor": "diamond", "semiconductor_face": "(001)", "contact": "La", "contact_structure": "fcc", "contact_space_group": "Fm-3m", "spin": "none, so any magnetic order is left out", "terminating_element": "F", "segregated_element": null, "method": "Periodic cells of alternating semiconductor and contact, each with two interfaces and its own orientation of the contact, which takes the strain. The learned potential PET-MAD chose each cell's endings and arrangement. Our DFT code then relaxed all but the semiconductor's middle in r²SCAN (PAW, 480 eV). A barrier joins r²SCAN's Fermi level to the bulk's HSE06 band edges through the electrostatic potential in that middle, with spin–orbit coupling in the valence edge. It and the interface energy are means of the cell's two interfaces. The interface energy is against the bulk semiconductor and the strained contact, whose strain energy is the learned potential's, at the chemical potentials given, which are in the middle of any range that is left free, and against the pure element for any added atoms. That with no reservoir has each cell at the potentials that favour it least, of those that the two crystals allow. A relaxation has settled once its forces are under 0.12 eV/Å and the next step promises under 0.03 eV, or once they are under 0.35 eV/Å and two steps have gained under 0.03 eV.", "check_against_measurements": {"summary": "This method failed its comparison with measurements on such contacts. Against published hole barriers of 38 contacts on bare or terminated diamond, it was 0.62 eV off (root mean square), and 0.31 eV too high on average. The difference between two contacts or terminations was 0.66 eV off, which ties with the 0.67 eV of predicting none. Compounds and interface energies are unchecked. That comparison came before terminated faces were made to keep their order, and a rerun of most of those cases was no better. The calculated gap is 5.30 eV, against a measured 5.47 (as quoted by Baumann and Nemanich, Journal of Applied Physics 83, 2072, 1998). So these values are this method's, and aren't known to be a real contact's.", "properties": {}}, "notes": ["the interface energy includes the added atoms' binding, against their own gas or crystal, so it can be negative", "every interface is clean and at 0 K; the search lets the outer 3 to 4 Å of each crystal mix, which for a reactive metal can take up most or all of the contact, as that may be only 11 Å thick", "the search is short and can miss the lowest arrangement, and the barriers have no image lowering or band bending", "the k-mesh is shifted to leave out the zone's centre, so states at a band's very edge aren't sampled; a negative barrier means that the Fermi level lies in the band, and its size is rough", "VASP supplied the band edges' small steps from the k-mesh to the true extrema, and the spin–orbit shift", "each face has one terminating atom for each of its outer atoms, and the search favoured arrangements that keep that layer on it under the contact"], "caution": "Some of these results are doubtful; see the notes after them.", "electron_barrier_eV": 0.36, "hole_barrier_eV": 4.94, "hse06_band_gap_eV": 5.3, "interface_energy_J_per_m2": -3.47, "interface_energy_with_no_reservoir_J_per_m2": -3.47, "values_are": "means over the cells", "cells_without_a_result": 0, "barrier_standard_error_eV": 0.16, "barrier_standard_error_is": "from the 0.23 eV by which such a contact's cells usually scatter", "chemical_potentials_against_the_elements_eV": {"C": 0.0, "La": 0.0}, "cells": [{"contact_face": "(100)", "contact_strains_percent": [-4.7, -4.7], "area_angstrom2": 25.4, "formula": "C84F8La10", "electron_barrier_eV": 0.4, "hole_barrier_eV": 4.9, "interface_energy_J_per_m2": -3.46, "k_mesh": [6, 6, 1], "largest_force_eV_per_angstrom": 0.182, "relaxation_settled": true, "thickest_mixed_layer_angstrom": 0.0, "contact_atoms": 10, "contact_atoms_over_3.6_angstrom_from_the_semiconductors": 10, "structure_from_the_learned_potential": {"lattice_angstrom": [[5.035, 0.0, 0.0], [0.0, 5.035, 0.0], [0.026, -2.516, 36.323]], "species": ["La", "La", "La", "La", "F", "F", "F", "F", "C", "C", "C", "C", "C", "C", "C", "C", "C", "C", "C", "C", "C", "C", "C", "C", "C", "C", "C", "C", "C", "C", "C", "C", "C", "C", "C", "C", "C", "C", "C", "C", "C", "C", "C", "C", "C", "C", "C", "C", "C", "C", "C", "C", "C", "C", "C", "C", "C", "C", "C", "C", "C", "C", "C", "C", "C", "C", "C", "C", "C", "C", "C", "C", "C", "C", "C", "C", "C", "C", "C", "C", "C", "C", "C", "C", "C", "C", "C", "C", "C", "C", "C", "C", "F", "F", "F", "F", "La", "La", "La", "La", "La", "La"], "cartesian_positions_angstrom": [[5.03, 3.769, -14.34], [2.513, 1.255, -14.337], [2.516, 3.765, -11.617], [5.035, 1.243, -11.577], [1.259, 2.508, -9.221], [3.769, 2.52, -9.222], [1.259, 5.034, -9.22], [3.78, -0.008, -9.22], [3.778, 2.965, -7.894], [3.774, 4.575, -7.893], [1.26, 2.966, -7.899], [1.258, 4.576, -7.899], [2.518, 2.583, -7.133], [0.004, 2.585, -7.131], [2.514, 4.961, -7.13], [0.0, 4.96, -7.131], [2.516, 1.255, -6.314], [0.001, 1.257, -6.313], [2.515, 3.768, -6.143], [-0.002, 3.773, -6.139], [3.775, 1.261, -5.384], [1.26, 1.253, -5.385], [3.772, 3.774, -5.291], [1.259, 3.772, -5.288], [3.778, 0.01, -4.449], [3.776, 2.509, -4.444], [1.26, 0.004, -4.446], [1.258, 2.502, -4.449], [2.518, 2.518, -3.561], [2.518, 0.0, -3.561], [0.0, 2.518, -3.561], [0.0, 0.0, -3.561], [2.518, 3.777, -2.67], [2.518, 1.259, -2.67], [0.0, 3.777, -2.67], [0.0, 1.259, -2.67], [3.777, 1.259, -1.78], [3.777, 3.777, -1.78], [1.259, 1.259, -1.78], [1.259, 3.777, -1.78], [3.777, 2.518, -0.89], [3.777, 5.036, -0.89], [1.259, 2.518, -0.89], [1.259, 5.036, -0.89], [0.0, 0.0, 0.0], [0.0, 2.518, 0.0], [2.518, 0.0, 0.0], [2.518, 2.518, 0.0], [0.0, 1.259, 0.89], [0.0, 3.777, 0.89], [2.518, 1.259, 0.89], [2.518, 3.777, 0.89], [1.259, 3.777, 1.78], [1.259, 1.259, 1.78], [3.777, 3.777, 1.78], [3.777, 1.259, 1.78], [1.259, 0.0, 2.67], [1.259, 2.518, 2.67], [3.777, 0.0, 2.67], [3.777, 2.518, 2.67], [2.518, 2.518, 3.561], [2.518, 0.0, 3.561], [5.036, 2.518, 3.561], [5.036, 0.0, 3.561], [0.002, 3.776, 4.445], [-0.002, 1.258, 4.442], [2.517, 1.259, 4.453], [2.518, 3.776, 4.454], [3.791, 1.259, 5.334], [3.791, 3.774, 5.337], [1.245, 3.776, 5.339], [1.243, 1.257, 5.334], [3.789, 2.515, 6.227], [1.242, 5.036, 6.227], [1.246, 2.514, 6.228], [3.793, 5.036, 6.226], [2.518, 2.52, 7.068], [2.517, 5.036, 7.06], [0.001, 5.036, 7.165], [5.034, 2.52, 7.168], [2.518, 1.258, 7.922], [2.518, 3.78, 7.924], [0.001, 1.257, 8.089], [-0.002, 3.78, 8.093], [3.707, 1.258, 8.91], [1.332, 1.256, 8.913], [3.703, 3.781, 8.915], [1.328, 3.777, 8.914], [3.324, 2.516, 9.681], [1.715, 2.518, 9.679], [3.32, 0.002, 9.682], [1.712, -0.001, 9.682], [3.768, 0.018, 11.008], [1.26, 2.513, 11.01], [1.268, 5.045, 11.012], [3.777, 2.515, 11.009], [-0.002, 3.776, 13.368], [2.515, 1.257, 13.412], [-0.003, 1.254, 16.13], [2.517, 3.773, 16.132], [0.006, 3.777, 19.048], [2.526, 1.256, 19.049]]}, "structure_relaxed_in_r2scan": {"lattice_angstrom": [[5.035, 0.0, 0.0], [0.0, 5.035, 0.0], [0.005, -2.552, 36.655]], "species": ["La", "La", "La", "La", "F", "F", "F", "F", "C", "C", "C", "C", "C", "C", "C", "C", "C", "C", "C", "C", "C", "C", "C", "C", "C", "C", "C", "C", "C", "C", "C", "C", "C", "C", "C", "C", "C", "C", "C", "C", "C", "C", "C", "C", "C", "C", "C", "C", "C", "C", "C", "C", "C", "C", "C", "C", "C", "C", "C", "C", "C", "C", "C", "C", "C", "C", "C", "C", "C", "C", "C", "C", "C", "C", "C", "C", "C", "C", "C", "C", "C", "C", "C", "C", "C", "C", "C", "C", "C", "C", "C", "C", "F", "F", "F", "F", "La", "La", "La", "La", "La", "La"], "cartesian_positions_angstrom": [[5.046, 3.794, -14.727], [2.529, 1.276, -14.683], [2.523, 3.795, -12.173], [5.041, 1.281, -12.244], [1.267, 2.517, -9.211], [3.77, 2.514, -9.212], [1.262, 5.045, -9.215], [3.774, 0.009, -9.212], [3.776, 2.971, -7.922], [3.776, 4.581, -7.924], [1.26, 2.974, -7.919], [1.259, 4.582, -7.926], [2.518, 2.597, -7.127], [-0.0, 2.598, -7.13], [2.517, 4.955, -7.131], [0.001, 4.958, -7.133], [2.518, 1.257, -6.318], [0.0, 1.259, -6.319], [2.517, 3.777, -6.142], [-0.001, 3.78, -6.145], [3.777, 1.259, -5.39], [1.259, 1.26, -5.39], [3.776, 3.776, -5.293], [1.257, 3.778, -5.293], [3.777, 0.009, -4.451], [3.776, 2.508, -4.45], [1.259, 0.01, -4.451], [1.259, 2.51, -4.45], [2.518, 2.518, -3.561], [2.518, 0.0, -3.561], [0.0, 2.518, -3.561], [0.0, 0.0, -3.561], [2.518, 3.777, -2.67], [2.518, 1.259, -2.67], [0.0, 3.777, -2.67], [0.0, 1.259, -2.67], [3.777, 1.259, -1.78], [3.777, 3.777, -1.78], [1.259, 1.259, -1.78], [1.259, 3.777, -1.78], [3.777, 2.518, -0.89], [3.777, 5.036, -0.89], [1.259, 2.518, -0.89], [1.259, 5.036, -0.89], [0.0, 0.0, 0.0], [0.0, 2.518, 0.0], [2.518, 0.0, 0.0], [2.518, 2.518, 0.0], [0.0, 1.259, 0.89], [0.0, 3.777, 0.89], [2.518, 1.259, 0.89], [2.518, 3.777, 0.89], [1.259, 3.777, 1.78], [1.259, 1.259, 1.78], [3.777, 3.777, 1.78], [3.777, 1.259, 1.78], [1.259, 0.0, 2.67], [1.259, 2.518, 2.67], [3.777, 0.0, 2.67], [3.777, 2.518, 2.67], [2.518, 2.518, 3.561], [2.518, 0.0, 3.561], [5.036, 2.518, 3.561], [5.036, 0.0, 3.561], [0.001, 3.776, 4.446], [0.001, 1.259, 4.445], [2.518, 1.259, 4.457], [2.518, 3.777, 4.456], [3.792, 1.257, 5.34], [3.792, 3.775, 5.341], [1.245, 3.776, 5.341], [1.244, 1.259, 5.341], [3.791, 2.516, 6.231], [1.245, 5.035, 6.23], [1.245, 2.517, 6.232], [3.791, 5.034, 6.23], [2.518, 2.52, 7.07], [2.518, 5.036, 7.069], [-0.0, 5.036, 7.173], [5.036, 2.517, 7.175], [2.518, 1.26, 7.922], [2.518, 3.778, 7.924], [0.001, 1.258, 8.1], [0.0, 3.777, 8.099], [3.698, 1.258, 8.91], [1.34, 1.258, 8.91], [3.698, 3.776, 8.911], [1.338, 3.776, 8.91], [3.323, 2.517, 9.703], [1.715, 2.517, 9.701], [3.322, -0.0, 9.702], [1.714, -0.001, 9.703], [3.78, 0.001, 10.993], [1.257, 2.515, 10.992], [1.255, 5.037, 10.994], [3.782, 2.512, 10.994], [0.017, 3.75, 13.999], [2.533, 1.23, 13.973], [0.013, 1.233, 16.466], [2.532, 3.753, 16.504], [0.011, 3.758, 19.245], [2.528, 1.238, 19.228]]}}, {"contact_face": "(110)", "contact_strains_percent": [1.1, -4.7], "area_angstrom2": 38.0, "formula": "C120F12La14", "electron_barrier_eV": 0.31, "hole_barrier_eV": 4.98, "interface_energy_J_per_m2": -3.48, "k_mesh": [6, 4, 1], "largest_force_eV_per_angstrom": 0.172, "relaxation_settled": false, "thickest_mixed_layer_angstrom": 0.0, "contact_atoms": 14, "contact_atoms_over_3.6_angstrom_from_the_semiconductors": 14, "structure_from_the_learned_potential": {"lattice_angstrom": [[5.035, 0.0, 0.0], [0.0, 7.553, 0.0], [1.261, 2.772, 35.489]], "species": ["La", "La", "La", "La", "F", "F", "F", "F", "F", "F", "C", "C", "C", "C", "C", "C", "C", "C", "C", "C", "C", "C", "C", "C", "C", "C", "C", "C", "C", "C", "C", "C", "C", "C", "C", "C", "C", "C", "C", "C", "C", "C", "C", "C", "C", "C", "C", "C", "C", "C", "C", "C", "C", "C", "C", "C", "C", "C", "C", "C", "C", "C", "C", "C", "C", "C", "C", "C", "C", "C", "C", "C", "C", "C", "C", "C", "C", "C", "C", "C", "C", "C", "C", "C", "C", "C", "C", "C", "C", "C", "C", "C", "C", "C", "C", "C", "C", "C", "C", "C", "C", "C", "C", "C", "C", "C", "C", "C", "C", "C", "C", "C", "C", "C", "C", "C", "C", "C", "C", "C", "C", "C", "C", "C", "C", "C", "C", "C", "C", "C", "F", "F", "F", "F", "F", "F", "La", "La", "La", "La", "La", "La", "La", "La", "La", "La"], "cartesian_positions_angstrom": [[0.033, 0.923, -14.534], [0.023, 4.735, -14.408], [2.53, 6.719, -12.48], [2.51, 2.798, -12.281], [3.782, 1.265, -10.126], [1.257, 1.261, -10.116], [1.244, 6.286, -10.112], [1.25, 3.78, -10.099], [3.788, 3.782, -10.104], [3.784, 6.289, -10.104], [3.322, 1.266, -8.806], [1.708, 6.294, -8.793], [1.712, 3.773, -8.78], [1.714, 1.257, -8.794], [3.32, 3.775, -8.787], [3.318, 6.292, -8.79], [1.326, -0.002, -8.024], [1.329, 5.036, -8.018], [3.706, 2.516, -8.025], [3.703, 5.034, -8.018], [1.332, 2.515, -8.019], [3.699, 0.005, -8.032], [5.034, 5.033, -7.2], [5.032, 2.517, -7.2], [-0.007, -0.0, -7.207], [2.52, 2.518, -7.034], [2.516, 5.039, -7.029], [2.515, -0.0, -7.038], [-0.002, 6.294, -6.277], [5.033, 1.256, -6.278], [-0.002, 3.776, -6.272], [2.512, 6.297, -6.17], [2.52, 3.78, -6.172], [2.515, 1.256, -6.177], [3.786, 6.294, -5.339], [1.242, 1.256, -5.339], [1.242, 6.292, -5.337], [3.789, 3.776, -5.33], [3.788, 1.257, -5.34], [1.246, 3.775, -5.338], [3.791, 7.551, -4.449], [3.79, 5.038, -4.445], [1.248, 2.517, -4.449], [3.788, 2.514, -4.446], [1.245, -0.004, -4.449], [1.245, 5.033, -4.448], [2.518, 0.0, -3.561], [2.518, 2.518, -3.561], [2.518, 5.036, -3.561], [0.0, 0.0, -3.561], [0.0, 2.518, -3.561], [0.0, 5.036, -3.561], [2.518, 1.259, -2.67], [2.518, 3.777, -2.67], [2.518, 6.294, -2.67], [0.0, 1.259, -2.67], [0.0, 3.777, -2.67], [5.036, 6.294, -2.67], [3.777, 6.294, -1.78], [3.777, 1.259, -1.78], [3.777, 3.777, -1.78], [1.259, 6.294, -1.78], [1.259, 1.259, -1.78], [1.259, 3.777, -1.78], [3.777, 7.553, -0.89], [3.777, 2.518, -0.89], [3.777, 5.036, -0.89], [1.259, 7.553, -0.89], [1.259, 2.518, -0.89], [1.259, 5.036, -0.89], [0.0, 5.036, 0.0], [0.0, 0.0, 0.0], [0.0, 2.518, 0.0], [2.518, 5.036, 0.0], [2.518, 0.0, 0.0], [2.518, 2.518, 0.0], [0.0, 6.294, 0.89], [0.0, 1.259, 0.89], [0.0, 3.777, 0.89], [2.518, 6.294, 0.89], [2.518, 1.259, 0.89], [2.518, 3.777, 0.89], [1.259, 3.777, 1.78], [1.259, 6.294, 1.78], [1.259, 1.259, 1.78], [3.777, 3.777, 1.78], [3.777, 6.294, 1.78], [3.777, 1.259, 1.78], [1.259, 5.036, 2.67], [1.259, 7.553, 2.67], [1.259, 2.518, 2.67], [3.777, 5.036, 2.67], [3.777, 7.553, 2.67], [3.777, 2.518, 2.67], [2.518, 2.518, 3.561], [2.518, 5.036, 3.561], [2.518, 0.0, 3.561], [5.036, 2.518, 3.561], [5.036, 5.036, 3.561], [5.036, 0.0, 3.561], [0.008, 1.26, 4.448], [0.006, 6.295, 4.448], [2.51, 1.259, 4.45], [2.507, 6.294, 4.449], [2.508, 3.776, 4.446], [0.011, 3.775, 4.446], [3.776, 1.262, 5.291], [3.774, 6.296, 5.292], [3.779, 3.776, 5.287], [1.257, 6.297, 5.383], [1.261, 3.777, 5.386], [1.257, 1.258, 5.384], [3.772, 0.006, 6.146], [3.776, 5.034, 6.145], [3.775, 2.522, 6.15], [1.26, 0.001, 6.308], [1.259, 2.516, 6.312], [1.264, 5.035, 6.311], [4.966, 0.004, 7.126], [2.586, 0.003, 7.135], [2.592, 5.037, 7.139], [4.964, 2.522, 7.135], [2.586, 2.521, 7.138], [4.964, 5.037, 7.132], [4.58, 6.299, 7.895], [2.966, 1.261, 7.906], [4.579, 1.261, 7.899], [2.967, 6.299, 7.907], [2.969, 3.779, 7.918], [4.58, 3.78, 7.909], [2.5, 1.25, 9.225], [0.008, 1.255, 9.215], [0.001, 6.308, 9.214], [2.497, 6.309, 9.224], [2.521, 3.776, 9.244], [5.022, 3.782, 9.235], [3.75, 5.506, 11.452], [3.753, 1.901, 11.516], [1.308, 7.454, 13.496], [1.3, 3.658, 13.672], [3.784, 5.544, 15.28], [3.786, 1.752, 15.309], [1.26, 7.419, 17.299], [1.262, 3.668, 17.309], [3.795, 1.771, 19.267], [3.788, 5.544, 19.36]]}, "structure_relaxed_in_r2scan": {"lattice_angstrom": [[5.035, 0.0, 0.0], [0.0, 7.553, 0.0], [1.294, 2.747, 36.548]], "species": ["La", "La", "La", "La", "F", "F", "F", "F", "F", "F", "C", "C", "C", "C", "C", "C", "C", "C", "C", "C", "C", "C", "C", "C", "C", "C", "C", "C", "C", "C", "C", "C", "C", "C", "C", "C", "C", "C", "C", "C", "C", "C", "C", "C", "C", "C", "C", "C", "C", "C", "C", "C", "C", "C", "C", "C", "C", "C", "C", "C", "C", "C", "C", "C", "C", "C", "C", "C", "C", "C", "C", "C", "C", "C", "C", "C", "C", "C", "C", "C", "C", "C", "C", "C", "C", "C", "C", "C", "C", "C", "C", "C", "C", "C", "C", "C", "C", "C", "C", "C", "C", "C", "C", "C", "C", "C", "C", "C", "C", "C", "C", "C", "C", "C", "C", "C", "C", "C", "C", "C", "C", "C", "C", "C", "C", "C", "C", "C", "C", "C", "F", "F", "F", "F", "F", "F", "La", "La", "La", "La", "La", "La", "La", "La", "La", "La"], "cartesian_positions_angstrom": [[0.013, 0.84, -14.97], [0.016, 4.707, -14.994], [2.524, 6.55, -13.005], [2.525, 2.786, -13.039], [3.783, 1.259, -10.107], [1.251, 1.256, -10.107], [1.266, 6.294, -10.113], [1.252, 3.775, -10.105], [3.784, 3.775, -10.108], [3.768, 6.293, -10.112], [3.325, 1.259, -8.823], [1.713, 6.296, -8.824], [1.71, 3.777, -8.821], [1.71, 1.258, -8.822], [3.324, 3.776, -8.823], [3.321, 6.295, -8.822], [1.336, -0.0, -8.026], [1.336, 5.038, -8.029], [3.696, 2.518, -8.026], [3.698, 5.036, -8.028], [1.338, 2.517, -8.026], [3.699, -0.0, -8.027], [5.035, 5.037, -7.215], [5.035, 2.518, -7.214], [-0.0, -0.001, -7.214], [2.517, 2.518, -7.036], [2.516, 5.037, -7.039], [2.518, -0.0, -7.04], [0.0, 6.295, -6.285], [5.035, 1.259, -6.287], [0.0, 3.777, -6.286], [2.517, 6.295, -6.182], [2.518, 3.778, -6.181], [2.518, 1.258, -6.18], [3.79, 6.295, -5.342], [1.244, 1.258, -5.341], [1.245, 6.296, -5.342], [3.79, 3.777, -5.341], [3.79, 1.258, -5.342], [1.245, 3.778, -5.341], [3.79, 7.553, -4.45], [3.789, 5.037, -4.451], [1.246, 2.518, -4.452], [3.79, 2.516, -4.451], [1.245, -0.0, -4.45], [1.246, 5.037, -4.451], [2.518, 0.0, -3.561], [2.518, 2.518, -3.561], [2.518, 5.036, -3.561], [0.0, 0.0, -3.561], [0.0, 2.518, -3.561], [0.0, 5.036, -3.561], [2.518, 1.259, -2.67], [2.518, 3.777, -2.67], [2.518, 6.294, -2.67], [0.0, 1.259, -2.67], [0.0, 3.777, -2.67], [5.036, 6.294, -2.67], [3.777, 6.294, -1.78], [3.777, 1.259, -1.78], [3.777, 3.777, -1.78], [1.259, 6.294, -1.78], [1.259, 1.259, -1.78], [1.259, 3.777, -1.78], [3.777, 7.553, -0.89], [3.777, 2.518, -0.89], [3.777, 5.036, -0.89], [1.259, 7.553, -0.89], [1.259, 2.518, -0.89], [1.259, 5.036, -0.89], [0.0, 5.036, 0.0], [0.0, 0.0, 0.0], [0.0, 2.518, 0.0], [2.518, 5.036, 0.0], [2.518, 0.0, 0.0], [2.518, 2.518, 0.0], [0.0, 6.294, 0.89], [0.0, 1.259, 0.89], [0.0, 3.777, 0.89], [2.518, 6.294, 0.89], [2.518, 1.259, 0.89], [2.518, 3.777, 0.89], [1.259, 3.777, 1.78], [1.259, 6.294, 1.78], [1.259, 1.259, 1.78], [3.777, 3.777, 1.78], [3.777, 6.294, 1.78], [3.777, 1.259, 1.78], [1.259, 5.036, 2.67], [1.259, 7.553, 2.67], [1.259, 2.518, 2.67], [3.777, 5.036, 2.67], [3.777, 7.553, 2.67], [3.777, 2.518, 2.67], [2.518, 2.518, 3.561], [2.518, 5.036, 3.561], [2.518, 0.0, 3.561], [5.036, 2.518, 3.561], [5.036, 5.036, 3.561], [5.036, 0.0, 3.561], [0.008, 1.258, 4.452], [0.008, 6.295, 4.453], [2.51, 1.258, 4.452], [2.508, 6.295, 4.452], [2.509, 3.777, 4.451], [0.008, 3.776, 4.452], [3.777, 1.259, 5.295], [3.775, 6.295, 5.296], [3.776, 3.777, 5.296], [1.258, 6.296, 5.395], [1.259, 3.776, 5.394], [1.259, 1.259, 5.391], [3.778, 0.001, 6.151], [3.776, 5.037, 6.15], [3.777, 2.517, 6.15], [1.259, 0.003, 6.325], [1.259, 2.516, 6.323], [1.258, 5.035, 6.323], [4.958, 0.001, 7.141], [2.597, -0.001, 7.14], [2.596, 5.037, 7.135], [4.958, 2.519, 7.136], [2.596, 2.519, 7.136], [4.956, 5.036, 7.137], [4.583, 6.294, 7.933], [2.973, 1.261, 7.93], [4.58, 1.262, 7.931], [2.973, 6.292, 7.935], [2.97, 3.778, 7.93], [4.584, 3.776, 7.932], [2.522, 1.262, 9.22], [-0.004, 1.262, 9.222], [0.006, 6.292, 9.222], [2.518, 6.29, 9.225], [2.519, 3.773, 9.217], [5.036, 3.775, 9.219], [3.793, 5.555, 12.026], [3.81, 1.77, 12.033], [1.31, 7.453, 13.987], [1.308, 3.624, 13.966], [3.842, 5.554, 15.81], [3.835, 1.773, 15.841], [1.329, 7.437, 17.769], [1.329, 3.637, 17.753], [3.835, 1.772, 19.744], [3.841, 5.551, 19.679]]}}], "notes_on_the_results": {"notes": ["the relaxation of cell 2 stopped before it had settled, so those values aren't a fully relaxed interface's", "at electron barriers under 0.36 eV the Fermi level is inside r²SCAN's own conduction band, whose electrons may hold the barrier up"]}, "run_times": ["structure search with the learned potential PET-MAD, 2 runs (102 to 146 atoms): 899 to 1,048 s each on 16 vCPUs (AMD EPYC).", "r²SCAN relaxation in our DFT code, 2 runs (102 to 146 atoms): 745 to 870 s each on 16 vCPUs (Intel Xeon).", "r²SCAN single point in our DFT code, 2 runs (102 to 146 atoms): 360 to 742 s each on 16 vCPUs (Intel Xeon)."]}